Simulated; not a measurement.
{"formula": "Cs3AsS4", "space_group": "Pnma", "property": "point defect", "of": {"defect": "Mo on As's site"}, "method": {"name": "DD-RSH-CAM supercell at one k-point, with the atoms held where r²SCAN+rVV10 left them after a search in PBEsol, and corrected for its size", "program": "VASP 6.6.1, with our DFT code for the band gap and the permittivities, and pydefect 0.10.1 for the correction", "known_error": "Seventeen donors' levels were 0.19 eV from measured ones on average, but the six deeper than 0.1 eV were 0.4 off and the worst 1.7."}, "notes": ["Charges from +1 to −1 were calculated, in a supercell of 64 atoms whose images lie 13.7 Å apart. There, at one mean-value k-point, away from Γ, VASP relaxed twelve defect structures with PBEsol, and then, with r²SCAN+rVV10, the best at each charge that the defect held. A relaxation stops, often at its first step in the second functional, once it is predicted to gain under 4 meV more in the first or 8 meV in the second, and that gain is counted. One that runs out of steps may have up to 50 meV left. The size correction (after Kumagai and Oba) uses a static permittivity of 6.5 to 8.5 by axis.", "VASP then ran DD-RSH-CAM on three of the defect's structures and on the perfect cell, with the atoms held. Those are the states that were stable in r²SCAN or might become so, with any other spin that lay lowest in PBEsol but that neither of the two could hold, and the hybrid hasn't tested any other charge. The valence-band top is the perfect cell's highest level, moved by r²SCAN's step from its k-point to the true top, and the gap of 4.8 eV is DD-RSH-CAM's by our DFT code. DD-RSH-CAM's share of exact exchange falls from 100% at short range to 28% at long range, which is the inverse of the crystal's electronic permittivity, and is half way between at 0.4 Å.", "Where Mo has a partly filled d or f shell, its levels are less sure, since its structures and spins come from semilocal functionals, and a hybrid too can misplace such a shell.", "Each charge's spin was chosen at a k-point that splits degenerate levels, and in PBEsol unless another came close there, so a higher one may be the true one. Only the nearest neighbours are listed, so longer bonds may be left out.", "The remaining notes are on the crystal's structure and ground state.", "The gap in r²SCAN+rVV10 is typically 20 to 30% too narrow, by our tests."], "caution": "Some of these results are doubtful; see the notes after them.", "values": {"host_band_gap_eV": 4.83, "stable_charges": [1, 0, -1], "transition_levels": [{"charges": "+1/0", "above_valence_band_eV": 2.34, "below_conduction_band_eV": 2.49}, {"charges": "0/-1", "above_valence_band_eV": 3.42, "below_conduction_band_eV": 1.41}]}, "structure": {"cell": {"a": 9.691, "b": 11.579, "c": 9.68}, "sites": [["Cs", "4c", 0.1577, 0.25, 0.0938], ["Cs", "8d", 0.0373, 0.5391, 0.2956], ["As", "4c", 0.2255, 0.25, 0.522], ["S", "4c", 0.018, 0.25, 0.4343], ["S", "4c", 0.2129, 0.25, 0.746], ["S", "8d", 0.1682, 0.5948, 0.9551]], "relaxed_in": "r²SCAN+rVV10", "starting_structure": "a calculated one from the Alexandria database"}, "ground_state": {"method": "r²SCAN+rVV10", "program": "our DFT code", "energy_above_hull_meV_per_atom": 0, "magnetic_order": "none"}, "notes_on_the_results": {"notes": ["As the Fermi level rises through the gap, the defect's charge goes from +1 to 0, then −1. (+1/0) lies 2.34 eV above the valence-band top and 2.49 eV below the conduction-band bottom. (0/−1) lies 3.42 eV above the valence-band top and 1.41 eV below the conduction-band bottom.", "Counting from the valence-band top, the study from r²SCAN+rVV10's energies, in HSE06's gap of 3.5 eV, has (+1/0) at 1.95 eV; (0/−1) at 2.96 eV. That puts (+1/0) 1.52 eV and (0/−1) 0.51 eV below HSE06's conduction-band bottom.", "At a charge of +1, it has 4 S at 2.20 Å, where As had 4 S at 2.17 Å. At a charge of 0, with one unpaired electron and 95% of the atoms' spin on one Mo, it has 4 S at 2.25 Å, where As had 4 S at 2.17 Å. At a charge of −1, with two unpaired electrons and 97% of the atoms' spin on one Mo, it has 4 S at 2.30 Å, where As had 4 S at 2.17 Å.", "In the study in r²SCAN, the last electron at a charge of −1 is bound hardly more deeply, if at all, than one that traps itself in the perfect crystal, which gains 0.60 eV with its self-interaction avoided. So it may belong or pass to the host, and that charge may not be stable."]}, "run_times": {"this_property": ["Our DFT code, r²SCAN DFPT permittivity and Born charges with their ground state (32 atoms, 3×3×3 k-mesh, further k-points of its own for the field's response): 87 s on 16 vCPUs (Intel Xeon).", "Our DFT code, RPA@r²SCAN dielectric matrix at one q-point with its ground state (32 atoms, 1 k-point, 4,531 empty bands, 100 eV screening cutoff): 11 min on 16 vCPUs (Intel Xeon).", "Our DFT code, DD-RSH-CAM single point (32 atoms, 4 k-points): 2.4 min on 32 vCPUs (Intel Xeon).", "Our DFT code, r²SCAN single point (32 atoms, 8 k-points): 21 s on 4 vCPUs (Intel Xeon).", "Our DFT code, r²SCAN single point (32 atoms, 36 k-points): 8 s on 16 vCPUs (AMD EPYC).", "Our DFT code, r²SCAN single point with band energies, 3 runs (32 atoms): from 9 s (3×3×3 k-mesh, bands at 4 k-points) to 41 s (8 k-points, bands at 46 k-points) on 16 vCPUs, summing to 64 s.", "Our DFT code, HSE06 single point (32 atoms, 4 k-points): 92 s on 32 vCPUs (Intel Xeon).", "Our DFT code, r²SCAN DFPT Γ-point phonons, permittivity and Born charges with their ground state (32 atoms, 3×3×3 k-mesh, further k-points of its own for the field's response): 3.9 min on 16 vCPUs (Intel Xeon).", "pydefect, finite-size charge corrections, 13 runs: 2 to 4 s each on 4 vCPUs (AMD EPYC), summing to 32 s.", "Its runs, timed or not, include those on the perfect crystal, and the semilocal search for the defect's structures."]}}